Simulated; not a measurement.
{"material": "KNbO₃/CaZrO₃ on KTaO₃(001)", "family": "junctions of perovskite oxides", "design": {"substrate": "KTaO3", "face": "001", "first": "KNbO3", "second": "CaZrO3"}, "junction": "KNbO₃/CaZrO₃ on KTaO₃(001)", "structure": "perovskite", "substrate": "KTaO₃", "face": "(001)", "method": {"program": "dft", "version": "0.2.0 for most permittivities and relaxations of superlattices", "settings": "PAW at 520 eV. Each layer is relaxed in r²SCAN as a strained bulk crystal. Its band edges are those of a dielectric-dependent hybrid, which is PBE0 with its share of exact exchange set once to the inverse of the layer's electronic permittivity in r²SCAN. r²SCAN adds the shifts from a finer k-mesh and from spin–orbit coupling. The potentials at the atoms of an r²SCAN superlattice line up the two layers, whose middles are held while the interfaces relax, and the barriers are the mean of its two interfaces'."}, "check_against_measurements": {"summary": "The barrier for holes was compared with five measured junctions (Schafranek et al., 2011; Treske et al., 2015; Baniecki et al., 2017; Kim et al., 2019; Hoffmann et al., 2026), which are too few for a verdict. Two of the five are photoemission values that their authors think 0.3 and 0.4 eV too small, and two more junctions were left out since laboratories disagree. Its mean error was 0.58 eV in a value, more than the measured values' mean size of 0.34 eV, and 0.43 eV in a change between two junctions, which beats predicting no change (0.73 eV) only through one of the five. Two barriers calculated as 1.1 eV were measured as 0.16 and 0.30 eV, and one calculated as −0.54 eV as 0.15 eV. HSE06, which hadn't been chosen beforehand, did better on the same five, with 0.37 eV in a value and 0.16 eV in a change. The barrier for electrons did worse than predicting no change, with a mean error of 1.2 eV on six junctions, whose values were derived from valence offsets and gaps, or from tunnelling fits that their authors call underestimates (Kim et al., 2017 and 2019; Cho et al., 2021). Alloys and the gaps are unchecked.", "properties": {"barrier for holes": {"bar": "missed, with too few cases, an error in a change of 0.43 eV, against a bar of 0.35 and 0.73 for predicting no change, and an error in a value of 0.58 eV, against a bar of 0.17", "least_change_taken_as_resolved": "0.75 eV"}}, "failed": {"barrier for electrons": "an error in a change of 0.83 eV, against a bar of 0.13 and 0.27 for predicting no change"}}, "warnings": "An alloy is one small ordered cell, the interfaces are undoped, and the atoms don't vibrate. Whether a layer could be grown, or would relax its strain, separate or take another structure, is untested. Each bulk layer keeps a centre of inversion, so a ferroelectric is calculated unpolarised. The superlattice's free planes can polarise. In five junctions with a titanate, barring their moves in the plane changed the r²SCAN line-up by up to 0.05 eV. Relaxed in the DFT code's r²SCAN, eleven alloys' lattice constants lay from 0.1% below to 0.8% above the interpolated ones, so an alloy's strains can be out by that much. Two B cations in equal amounts are in rock-salt order, whose gap may be far from a random alloy's. The layers share an AO plane at one interface and a BO₂ plane at the other, and the barriers are the mean of the two. Those planes leave no charge even where the cations' valences differ, so any electron gas is left out.", "definitions": "The barrier for electrons is the second layer's conduction edge less the first's, and that for holes is the first's valence edge less the second's. Of the four methods, the last is the result, and the only one that the check against measurements speaks of. The substrate only sets the lattice in the plane. Strain is positive under tension, against a lattice that in an alloy is interpolated linearly between calculated ones.", "barriers_from_the_first_layer_into_the_second_eV": {"r²SCAN": {"electrons": 2.428, "holes": 0.141}, "HSE06": {"electrons": 2.582, "holes": 0.17}, "dielectric-dependent hybrid": {"electrons": 2.731, "holes": 0.516}, "that hybrid with spin–orbit coupling": {"electrons": 2.768, "holes": 0.508}}, "calculated_alignment": "straddling (type I)", "layers": [{"material": "KNbO₃", "is_an_ordered_model_of_an_alloy": false, "strains_along_the_cell_vectors_in_the_plane_percent": [-0.16, -0.16], "principal_strains_in_the_plane_percent": [-0.16, -0.16], "strain_along_the_growth_percent": 0.06, "mean_bonds_A": {"Nb–O": 1.996}, "mean_B_O_B_angles_degrees": {"in the plane": 180.0, "across the plane": 180.0}, "electronic_permittivity_r2scan": 5.73, "share_of_exact_exchange": 0.175, "orbitals_of_the_edges_r2scan": {"valence": {"O 2p": 1.0}, "conduction": {"Nb 4d": 1.0}}, "gap_eV": {"r²SCAN": 1.952, "HSE06": 2.834, "dielectric-dependent hybrid": 2.947, "that hybrid with spin–orbit coupling": 2.902}, "structure_before_relaxing_A": {"symbols": ["O", "O", "O", "O", "O", "O", "O", "O", "O", "O", "O", "O", "Nb", "Nb", "Nb", "Nb", "K", "K", "K", "K"], "cell": [[5.643, 0.0, 0.0], [0.0, 5.643, 0.0], [0.0, 0.0, 7.999645]], "positions": [[1.269675, 1.551825, -0.20002], [4.091175, 1.269675, 0.20002], [1.551825, 4.373325, -0.20002], [4.373325, 4.091175, 0.20002], [0.28211, 0.0, 1.999911], [2.53939, 2.8215, 1.999911], [1.269675, 1.551825, 4.199842], [4.091175, 1.269675, 3.799803], [1.551825, 4.373325, 4.199842], [4.373325, 4.091175, 3.799803], [-0.28211, 0.0, 5.999734], [3.10361, 2.8215, 5.999734], [0.0, 0.0, 0.0], [2.8215, 2.8215, 0.0], [0.0, 0.0, 3.999823], [2.8215, 2.8215, 3.999823], [2.8215, 0.0, 1.999911], [0.0, 2.8215, 1.999911], [2.8215, 0.0, 5.999734], [0.0, 2.8215, 5.999734]]}, "structure_after_relaxing_A": {"symbols": ["O", "O", "O", "O", "O", "O", "O", "O", "O", "O", "O", "O", "Nb", "Nb", "Nb", "Nb", "K", "K", "K", "K"], "cell": [[5.643, 0.0, 0.0], [0.0, 5.643, 0.0], [0.0, 0.0, 7.997081]], "positions": [[1.410723, 1.410778, 7.997016], [4.232223, 1.410722, 6.5e-05], [1.410777, 4.232278, 7.997016], [4.232277, 4.232222, 6.5e-05], [0.000109, 3e-06, 1.99927], [2.821391, 2.821503, 1.99927], [1.410723, 1.410778, 3.998606], [4.232223, 1.410722, 3.998476], [1.410777, 4.232278, 3.998606], [4.232277, 4.232222, 3.998476], [5.642891, -3e-06, 5.997811], [2.821609, 2.821497, 5.997811], [0.0, 0.0, 0.0], [2.8215, 2.8215, 0.0], [0.0, 0.0, 3.998541], [2.8215, 2.8215, 3.998541], [2.821574, 6e-06, 1.99927], [-7.4e-05, 2.821506, 1.99927], [2.821426, -6e-06, 5.997811], [7.4e-05, 2.821494, 5.997811]]}}, {"material": "CaZrO₃", "is_an_ordered_model_of_an_alloy": false, "strains_along_the_cell_vectors_in_the_plane_percent": [-0.49, -0.49], "principal_strains_in_the_plane_percent": [-0.49, -0.49], "strain_along_the_growth_percent": 0.29, "mean_bonds_A": {"Zr–O": 2.096}, "mean_B_O_B_angles_degrees": {"in the plane": 145.6, "across the plane": 144.7}, "electronic_permittivity_r2scan": 4.26, "share_of_exact_exchange": 0.235, "orbitals_of_the_edges_r2scan": {"valence": {"O 2p": 0.989, "Zr 4p": 0.011}, "conduction": {"O 2p": 0.033, "Zr 4d": 0.967}}, "gap_eV": {"r²SCAN": 4.521, "HSE06": 5.586, "dielectric-dependent hybrid": 6.194, "that hybrid with spin–orbit coupling": 6.178}, "structure_before_relaxing_A": {"symbols": ["O", "O", "O", "O", "O", "O", "O", "O", "O", "O", "O", "O", "Zr", "Zr", "Zr", "Zr", "Ca", "Ca", "Ca", "Ca"], "cell": [[5.643, 0.0, 0.0], [0.0, 5.643, 0.0], [0.0, 0.0, 8.043853]], "positions": [[1.269675, 1.551825, -0.201096], [4.091175, 1.269675, 0.201096], [1.551825, 4.373325, -0.201096], [4.373325, 4.091175, 0.201096], [0.28215, 0.0, 2.010963], [2.53935, 2.8215, 2.010963], [1.269675, 1.551825, 4.223023], [4.091175, 1.269675, 3.82083], [1.551825, 4.373325, 4.223023], [4.373325, 4.091175, 3.82083], [-0.28215, 0.0, 6.03289], [3.10365, 2.8215, 6.03289], [0.0, 0.0, 0.0], [2.8215, 2.8215, 0.0], [0.0, 0.0, 4.021927], [2.8215, 2.8215, 4.021927], [2.8215, 0.0, 2.010963], [0.0, 2.8215, 2.010963], [2.8215, 0.0, 6.03289], [0.0, 2.8215, 6.03289]]}, "structure_after_relaxing_A": {"symbols": ["O", "O", "O", "O", "O", "O", "O", "O", "O", "O", "O", "O", "Zr", "Zr", "Zr", "Zr", "Ca", "Ca", "Ca", "Ca"], "cell": [[5.643, 0.0, 0.0], [0.0, 5.643, 0.0], [0.0, 0.0, 8.043001]], "positions": [[1.115718, 1.703704, 7.587001], [3.937218, 1.117796, 0.456], [1.705782, 4.525204, 7.587001], [4.527282, 3.939296, 0.456], [0.597996, 0.226672, 2.01075], [2.223504, 3.048172, 2.01075], [1.115718, 1.703704, 4.477501], [3.937218, 1.117796, 3.565501], [1.705782, 4.525204, 4.477501], [4.527282, 3.939296, 3.565501], [5.045004, -0.226672, 6.032251], [3.419496, 2.594828, 6.032251], [0.0, 0.0, 0.0], [2.8215, 2.8215, 0.0], [-0.0, -0.0, 4.021501], [2.8215, 2.8215, 4.021501], [2.88298, -0.262074, 2.01075], [-0.06148, 2.559426, 2.01075], [2.76002, 0.262074, 6.032251], [0.06148, 3.083574, 6.032251]]}}], "superlattice": {"thicknesses_A": {"CaZrO₃": 22.1, "KNbO₃": 26.0}, "atoms_held": [1, 3, 6, 8, 11, 14, 17, 20, 23, 26, 29, 31, 34, 36, 39, 42, 45, 48, 51, 53, 56, 59, 63, 66, 70, 73, 76, 79, 82, 85, 89, 92, 95, 98, 102, 105, 108, 111, 115, 118], "structure_before_relaxing_A": {"symbols": ["O", "O", "O", "O", "O", "O", "O", "O", "O", "O", "O", "O", "O", "O", "O", "O", "O", "O", "O", "O", "O", "O", "O", "O", "O", "O", "O", "O", "O", "O", "O", "O", "O", "Zr", "Zr", "Zr", "Zr", "Zr", "Zr", "Zr", "Zr", "Zr", "Zr", "Zr", "Ca", "Ca", "Ca", "Ca", "Ca", "Ca", "Ca", "Ca", "Ca", "Ca", "Ca", "O", "O", "O", "O", "O", "O", "O", "O", "O", "O", "O", "O", "O", "O", "O", "O", "O", "O", "O", "O", "O", "O", "O", "O", "O", "O", "O", "O", "O", "O", "O", "O", "O", "O", "O", "O", "O", "O", "O", "Nb", "Nb", "Nb", "Nb", "Nb", "Nb", "Nb", "Nb", "Nb", "Nb", "Nb", "Nb", "Nb", "K", "K", "K", "K", "K", "K", "K", "K", "K", "K", "K", "K", "K"], "cell": [[5.643, 0.0, 0.0], [0.0, 5.643, 0.0], [0.0, 0.0, 48.108766]], "positions": [[1.115718, 1.703704, 47.652766], [1.115718, 1.703704, 7.587001], [1.115718, 1.703704, 15.630002], [3.937218, 1.117796, 8.499001], [3.937218, 1.117796, 16.542002], [1.705782, 4.525204, 47.652766], [1.705782, 4.525204, 7.587001], [1.705782, 4.525204, 15.630002], [4.527282, 3.939296, 8.499001], [4.527282, 3.939296, 16.542002], [0.597996, 0.226672, 2.01075], [0.597996, 0.226672, 10.053751], [0.597996, 0.226672, 18.096752], [2.223504, 3.048172, 2.01075], [2.223504, 3.048172, 10.053751], [2.223504, 3.048172, 18.096752], [1.115718, 1.703704, 4.477501], [1.115718, 1.703704, 12.520502], [1.115718, 1.703704, 20.563503], [3.937218, 1.117796, 3.565501], [3.937218, 1.117796, 11.608502], [3.937218, 1.117796, 19.651503], [1.705782, 4.525204, 4.477501], [1.705782, 4.525204, 12.520502], [1.705782, 4.525204, 20.563503], [4.527282, 3.939296, 3.565501], [4.527282, 3.939296, 11.608502], [4.527282, 3.939296, 19.651503], [5.045004, 5.416328, 6.032251], [5.045004, 5.416328, 14.075252], [3.419496, 2.594828, 6.032251], [3.419496, 2.594828, 14.075252], [3.419496, 2.594828, 22.118253], [-0.0, -0.0, -0.0], [-0.0, -0.0, 8.043001], [-0.0, -0.0, 16.086002], [2.8215, 2.8215, 8.043001], [2.8215, 2.8215, 16.086002], [-0.0, -0.0, 4.021501], [-0.0, -0.0, 12.064502], [-0.0, -0.0, 20.107503], [2.8215, 2.8215, 4.021501], [2.8215, 2.8215, 12.064502], [2.8215, 2.8215, 20.107503], [2.88298, 5.380926, 2.01075], [2.88298, 5.380926, 10.053751], [2.88298, 5.380926, 18.096752], [5.58152, 2.559426, 2.01075], [5.58152, 2.559426, 10.053751], [5.58152, 2.559426, 18.096752], [2.76002, 0.262074, 6.032251], [2.76002, 0.262074, 14.075252], [0.06148, 3.083574, 6.032251], [0.06148, 3.083574, 14.075252], [0.06148, 3.083574, 22.118253], [1.410723, 1.410778, 24.117458], [1.410723, 1.410778, 32.114539], [1.410723, 1.410778, 40.11162], [4.232223, 1.410722, 24.117588], [4.232223, 1.410722, 32.114669], [4.232223, 1.410722, 40.11175], [4.232223, 1.410722, 6.5e-05], [1.410777, 4.232278, 24.117458], [1.410777, 4.232278, 32.114539], [1.410777, 4.232278, 40.11162], [4.232277, 4.232222, 24.117588], [4.232277, 4.232222, 32.114669], [4.232277, 4.232222, 40.11175], [4.232277, 4.232222, 6.5e-05], [0.000109, 3e-06, 26.116793], [0.000109, 3e-06, 34.113874], [0.000109, 3e-06, 42.110955], [2.821391, 2.821503, 26.116793], [2.821391, 2.821503, 34.113874], [2.821391, 2.821503, 42.110955], [1.410723, 1.410778, 28.116129], [1.410723, 1.410778, 36.11321], [1.410723, 1.410778, 44.110291], [4.232223, 1.410722, 28.115999], [4.232223, 1.410722, 36.11308], [4.232223, 1.410722, 44.110161], [1.410777, 4.232278, 28.116129], [1.410777, 4.232278, 36.11321], [1.410777, 4.232278, 44.110291], [4.232277, 4.232222, 28.115999], [4.232277, 4.232222, 36.11308], [4.232277, 4.232222, 44.110161], [5.642891, 5.642997, 22.118253], [5.642891, 5.642997, 30.115334], [5.642891, 5.642997, 38.112415], [5.642891, 5.642997, 46.109496], [2.821609, 2.821497, 30.115334], [2.821609, 2.821497, 38.112415], [2.821609, 2.821497, 46.109496], [-0.0, -0.0, 24.117523], [-0.0, -0.0, 32.114604], [-0.0, -0.0, 40.111685], [2.8215, 2.8215, 24.117523], [2.8215, 2.8215, 32.114604], [2.8215, 2.8215, 40.111685], [2.8215, 2.8215, -0.0], [-0.0, -0.0, 28.116064], [-0.0, -0.0, 36.113145], [-0.0, -0.0, 44.110226], [2.8215, 2.8215, 28.116064], [2.8215, 2.8215, 36.113145], [2.8215, 2.8215, 44.110226], [2.821574, 6e-06, 26.116793], [2.821574, 6e-06, 34.113874], [2.821574, 6e-06, 42.110955], [5.642926, 2.821506, 26.116793], [5.642926, 2.821506, 34.113874], [5.642926, 2.821506, 42.110955], [2.821426, 5.642994, 22.118253], [2.821426, 5.642994, 30.115334], [2.821426, 5.642994, 38.112415], [2.821426, 5.642994, 46.109496], [7.4e-05, 2.821494, 30.115334], [7.4e-05, 2.821494, 38.112415], [7.4e-05, 2.821494, 46.109496]]}, "structure_after_relaxing_A": {"symbols": ["O", "O", "O", "O", "O", "O", "O", "O", "O", "O", "O", "O", "O", "O", "O", "O", "O", "O", "O", "O", "O", "O", "O", "O", "O", "O", "O", "O", "O", "O", "O", "O", "O", "Zr", "Zr", "Zr", "Zr", "Zr", "Zr", "Zr", "Zr", "Zr", "Zr", "Zr", "Ca", "Ca", "Ca", "Ca", "Ca", "Ca", "Ca", "Ca", "Ca", "Ca", "Ca", "O", "O", "O", "O", "O", "O", "O", "O", "O", "O", "O", "O", "O", "O", "O", "O", "O", "O", "O", "O", "O", "O", "O", "O", "O", "O", "O", "O", "O", "O", "O", "O", "O", "O", "O", "O", "O", "O", "O", "Nb", "Nb", "Nb", "Nb", "Nb", "Nb", "Nb", "Nb", "Nb", "Nb", "Nb", "Nb", "Nb", "K", "K", "K", "K", "K", "K", "K", "K", "K", "K", "K", "K", "K"], "cell": [[5.643, 0.0, 0.0], [0.0, 5.643, 0.0], [0.0, 0.0, 48.108766]], "positions": [[1.197221, 1.726399, 48.026183], [1.115718, 1.703704, 7.587001], [1.116076, 1.693977, 15.597816], [3.937218, 1.117796, 8.499001], [3.906155, 1.102467, 16.516904], [1.712049, 4.485802, 48.038538], [1.705782, 4.525204, 7.587001], [1.685427, 4.519388, 15.636932], [4.527282, 3.939296, 8.499001], [4.513358, 3.947358, 16.578402], [0.514113, 0.205137, 2.04316], [0.597996, 0.226672, 10.053751], [0.565715, 0.283801, 18.084421], [2.325046, 2.990008, 2.009343], [2.223504, 3.048172, 10.053751], [2.228635, 2.995897, 18.078055], [1.118968, 1.683856, 4.4802], [1.115718, 1.703704, 12.520502], [0.967892, 1.836666, 20.532241], [3.889702, 1.060441, 3.593365], [3.937218, 1.117796, 11.608502], [3.935765, 1.173531, 19.635925], [1.699801, 4.503891, 4.459961], [1.705782, 4.525204, 12.520502], [1.689359, 4.558523, 20.255037], [4.568059, 3.883307, 3.597622], [4.527282, 3.939296, 11.608502], [4.483044, 3.980025, 19.823828], [5.031182, 5.405004, 6.0438], [5.045004, 5.416328, 14.075252], [3.427945, 2.584324, 6.037489], [3.419496, 2.594828, 14.075252], [3.186182, 2.810459, 22.202519], [0.014622, -0.038773, 0.046474], [0.0, 0.0, 8.043001], [-0.020092, 0.01839, 16.076742], [2.8215, 2.8215, 8.043001], [2.814094, 2.819927, 16.075732], [-0.028558, -0.003917, 4.049456], [0.0, 0.0, 12.064502], [0.024211, 0.033107, 20.064552], [2.841956, 2.812092, 4.041313], [2.8215, 2.8215, 12.064502], [2.735484, 2.80028, 20.077284], [2.826916, 5.397614, 1.967196], [2.88298, 5.380926, 10.053751], [2.845724, 5.379736, 18.119663], [5.606446, 2.583837, 1.96951], [5.58152, 2.559426, 10.053751], [5.543056, 2.608746, 18.174329], [2.746807, 0.257832, 6.02118], [2.76002, 0.262074, 14.075252], [0.068177, 3.079305, 6.025884], [0.06148, 3.083574, 14.075252], [-0.072927, 3.08865, 22.145864], [1.368095, 1.439606, 23.981405], [1.410723, 1.410778, 32.114539], [1.410781, 1.458675, 40.104139], [4.23017, 1.376382, 24.212187], [4.232223, 1.410722, 32.114669], [4.232744, 1.459107, 40.116634], [3.998297, 1.299976, 0.396745], [1.39774, 4.170185, 23.998546], [1.410777, 4.232278, 32.114539], [1.417836, 4.274646, 40.101868], [4.262515, 4.18798, 24.254157], [4.232277, 4.232222, 32.114669], [4.227684, 4.274755, 40.114841], [4.389829, 4.035206, 0.417872], [0.102709, -0.013978, 26.13093], [0.000109, 3e-06, 34.113874], [0.021757, 0.011697, 42.093102], [2.783726, 2.795482, 26.127411], [2.821391, 2.821503, 34.113874], [2.801123, 2.839149, 42.11729], [1.453777, 1.406933, 28.151702], [1.410723, 1.410778, 36.11321], [1.417199, 1.405211, 44.136727], [4.278904, 1.408443, 28.10199], [4.232223, 1.410722, 36.11308], [4.231954, 1.410551, 44.061901], [1.456074, 4.229306, 28.145876], [1.410777, 4.232278, 36.11321], [1.419739, 4.217811, 44.139095], [4.27321, 4.232525, 28.100038], [4.232277, 4.232222, 36.11308], [4.231684, 4.22324, 44.062981], [5.456638, 5.4659, 22.221477], [5.651642, 5.638641, 30.117406], [5.642891, 5.642997, 38.112415], [5.543772, 5.641076, 46.056389], [2.851954, 2.819034, 30.121426], [2.821609, 2.821497, 38.112415], [2.943946, 2.828335, 46.150138], [-0.012868, 0.130876, 24.126273], [0.0, 0.0, 32.114604], [0.002406, -0.102263, 40.124315], [2.84414, 2.94263, 24.120851], [2.8215, 2.8215, 32.114604], [2.820863, 2.72327, 40.09803], [2.752374, 2.804722, 0.012334], [-0.102432, 0.003249, 28.121732], [0.0, 0.0, 36.113145], [-0.003336, 0.139956, 44.127451], [2.710343, 2.823585, 28.12427], [2.8215, 2.8215, 36.113145], [2.833146, 2.956268, 44.083337], [2.804267, 0.024783, 26.142474], [2.821574, 6e-06, 34.113874], [2.820919, 0.019688, 42.101814], [5.63139, 2.847985, 26.151732], [5.642926, 2.821506, 34.113874], [5.647613, 2.836533, 42.101746], [2.817385, 5.74232, 22.158738], [2.802367, 5.642515, 30.131939], [2.821426, 5.642994, 38.112415], [2.822147, 5.716054, 46.056933], [-0.022655, 2.821483, 30.130167], [7.4e-05, 2.821494, 38.112415], [-0.00509, 2.894946, 46.055225]]}}, "run_times": ["r²SCAN relaxation of a strained layer in the DFT code, 4 runs (20 atoms): 21 to 37 s each on 16 vCPUs (AMD EPYC, Intel Xeon).", "r²SCAN bands and permittivity of a strained layer in the DFT code, 2 runs (20 atoms): 45 to 53 s each on 16 vCPUs (AMD EPYC, Intel Xeon).", "r²SCAN, HSE06, dielectric-dependent hybrid and spin–orbit levels of a strained layer in the DFT code, 2 runs (20 atoms): 83 to 128 s each on 16 vCPUs (AMD EPYC, Intel Xeon).", "r²SCAN relaxation of the superlattice (120 atoms): 234 s on 16 vCPUs (AMD EPYC)."]}